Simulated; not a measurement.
{"formula": "In4SnSe7", "space_group": "Pc", "property": "refractive index and optical absorption", "method": {"name": "r²SCAN+rVV10 by independent particles, moved to HSE06's gap, without excitons, local fields, phonons or spin–orbit coupling", "program": "dft", "known_error": "In our tests on 54 crystals with direct gaps over 1.2 eV, it missed the refractive index measured below the gap by 3% on average, while Abbe numbers were about a quarter too high, and absorption near the edge was often only half the measured."}, "notes": ["The onsets share the error of HSE06's gap. In our tests on 150 semiconductors to which it gave 1 to 4 eV, HSE06 missed the measured gap by 0.3 eV on average, and was up to about 1 eV too narrow in ionic ones.", "The remaining notes are on the crystal's structure and ground state.", "The gap in r²SCAN+rVV10 is typically 20 to 30% too narrow, by our tests."], "caution": "Some of these results are doubtful; see the notes after them.", "values": {"refractive_index_at_long_wavelengths": 2.59, "electronic_permittivity": 6.72, "refractive_index_at_589_nm": 2.89, "refractive_index_at_589_nm_by_polarisation": {"nearly perpendicular to the bc plane": 2.85, "along b": 2.87, "at 7° from c": 2.96}, "birefringence_at_long_wavelengths": 0.079, "birefringence_at_589_nm": 0.105, "abbe_number": null, "onset_of_direct_absorption_at_1_per_μm_eV": 2.27, "onset_above_band_gap_eV": 0.11, "onset_of_direct_absorption_at_10_per_μm_eV": 2.93, "direct_absorption_at_589_nm_per_μm": 0, "efficiency_of_an_ideal_solar_cell_0.5_μm_thick_by_direct_absorption_percent": 15.7}, "structure": {"cell": {"a": 8.013, "b": 7.093, "c": 13.794, "beta": 108.32}, "sites": [["In", "2a", 0, 0.0679, 0], ["In", "2a", 0.2579, 0.4186, 0.5131], ["In", "2a", 0.3891, 0.2565, 0.2511], ["In", "2a", 0.5117, 0.0804, 0.0055], ["Sn", "2a", 0.8663, 0.3442, 0.2062], ["Se", "2a", 0.1003, 0.0585, 0.2008], ["Se", "2a", 0.2118, 0.2504, 0.9211], ["Se", "2a", 0.383, 0.3975, 0.7055], ["Se", "2a", 0.5107, 0.2695, 0.4518], ["Se", "2a", 0.63, 0.0584, 0.205], ["Se", "2a", 0.738, 0.2944, 0.9653], ["Se", "2a", 0.9533, 0.2703, 0.4289]], "relaxed_in": "r²SCAN+rVV10", "starting_structure": "a guess, made by putting other elements into another crystal's structure, and relaxing or resizing it with learned potentials"}, "ground_state": {"method": "r²SCAN+rVV10", "program": "dft", "energy_above_hull_meV_per_atom": 22, "magnetic_order": "none"}, "notes_on_the_results": {"notes": ["Every transition is moved up by 0.40 eV, which makes the least direct gap 2.24 eV, as in HSE06. The band gap in HSE06 is 2.16 eV, and without phonons nothing is absorbed between the two.", "The transition across r²SCAN+rVV10's least direct gap, at Γ, is allowed: its Kane energy 2|p|²/m is 2.98 eV, as a mean over polarisations. That is summed over the 2 transitions within about 0.03 eV of the lowest.", "Some polarisation reaches 1 per μm at 2.25 eV, and at 2.54 eV all of them do, a spread of 0.28 eV. The first polarisation lies along b and the last at 48° from c, 90° apart.", "Up to 9 eV, the mean ε₂, smoothed by 0.1 eV, has a peak of 9.7 at 4.6 eV.", "The mean index rises by 0.3050 from 656 to 486 nm, for an Abbe number of 6.2, which doesn't count, since the crystal absorbs at or near those wavelengths.", "Sunlight (AM1.5G) offers 11.4 mA/cm² above the band gap of 2.16 eV, of which a film 500 nm thick on a mirror, with no reflection at its front, absorbs 9.2 by direct transitions. With only the radiative loss of a perfect absorber with that gap, a film's efficiency would be 15.7%.", "Spin–orbit coupling, which is left out, narrows the least direct gap by 0.10 eV, and may move the onsets by as much."]}, "run_times": {"this_property": ["HSE06 single point with band energies (24 atoms, 12 k-points, bands at 8 k-points): 68 s on 32 vCPUs (AMD EPYC).", "r²SCAN+rVV10 single point with independent-particle optics (24 atoms, 24 k-points, 307 bands, k·p interpolation between the k-points): 72 s on 16 vCPUs (AMD EPYC).", "r²SCAN+rVV10 single point with independent-particle optics (24 atoms, 24 k-points, 1 k-point for the optics, 46 empty bands): 45 s on 16 vCPUs (AMD EPYC).", "Together these used 67 vCPU-minutes."]}}